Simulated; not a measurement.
{"formula": "NaOH·4H2O", "space_group": "P2_12_12_1", "property": "electric field gradients and quadrupole couplings", "method": {"name": "r²SCAN+rVV10", "program": "dft", "known_error": "In our tests on 74 crystals, 83 quadrupole couplings of various elements lay typically 10% from the measured ones, and within 25% four times in five, though small ones can be far off."}, "notes": ["The gradients are for atoms at rest. Vzz is the tensor's principal value of largest size. A coupling is the size of eQVzz/h, for the isotope's tabulated quadrupole moment Q (Stone, IAEA, INDC(NDS)-0833, 2021). A site's number counts its element's sites in the structure's order.", "Our tests had no ²H. Where water or a CH₃, NH₃ or NH₄ group turns, a measured coupling is an average, and can be far smaller.", "The remaining notes are on the crystal's structure and ground state.", "The gap in r²SCAN+rVV10 is typically 20 to 30% too narrow, by our tests."], "caution": "Some of these results are doubtful; see the notes after them.", "structure": {"cell": {"a": 6.152, "b": 6.072, "c": 12.887}, "sites": [["Na", "4a", 0.013, 0.2573, 0.2503], ["O", "4a", 0.068, 0.532, 0.5486], ["O", "4a", 0.0761, 0.5822, 0.949], ["O", "4a", 0.146, 1.0037, 0.1278], ["O", "4a", 0.154, 0.9924, 0.371], ["O", "4a", 0.2144, 0.4704, 0.742], ["H", "4a", 0.0646, 0.7418, 0.9489], ["H", "4a", 0.0656, 0.0183, 0.0606], ["H", "4a", 0.0888, 0.6895, 0.5508], ["H", "4a", 0.0731, 0.0209, 0.435], ["H", "4a", 0.1197, 0.5073, 0.7994], ["H", "4a", 0.1389, 0.492, 0.6748], ["H", "4a", 0.1952, 0.0312, 0.8942], ["H", "4a", 0.2053, 0.0284, 0.6085], ["H", "4a", 0.2181, 0.5432, 0.9851]], "relaxed_in": "r²SCAN+rVV10", "starting_structure": "a calculated one from the Materials Project"}, "values": {"sites": {"Na": {"Vzz_1e21_V_per_m2": 0.44, "asymmetry": 0.78, "Vzz_axis": "at 84° to its shortest bond (to O)", "isotope": "23Na", "quadrupole_coupling_size_MHz": 1.11, "highest_NQR_line_MHz": 0.609}, "O1": {"Vzz_1e21_V_per_m2": 12.7, "asymmetry": 0.14, "isotope": "17O", "quadrupole_coupling_size_MHz": 7.85, "highest_NQR_line_MHz": 2.35}, "O2": {"Vzz_1e21_V_per_m2": -12.1, "asymmetry": 0.91, "isotope": "17O", "quadrupole_coupling_size_MHz": 7.52, "highest_NQR_line_MHz": 2.02}, "O3": {"Vzz_1e21_V_per_m2": -12.8, "asymmetry": 0.93, "isotope": "17O", "quadrupole_coupling_size_MHz": 7.9, "highest_NQR_line_MHz": 2.11}, "O4": {"Vzz_1e21_V_per_m2": -13.0, "asymmetry": 0.85, "isotope": "17O", "quadrupole_coupling_size_MHz": 8.05, "highest_NQR_line_MHz": 2.18}, "O5": {"Vzz_1e21_V_per_m2": -13.1, "asymmetry": 0.95, "isotope": "17O", "quadrupole_coupling_size_MHz": 8.14, "highest_NQR_line_MHz": 2.17}, "H1": {"Vzz_1e21_V_per_m2": 3.88, "asymmetry": 0.09, "isotope": "2H", "quadrupole_coupling_size_MHz": 0.268, "highest_NQR_line_MHz": 0.207}, "H2": {"Vzz_1e21_V_per_m2": 2.6, "asymmetry": 0.16, "isotope": "2H", "quadrupole_coupling_size_MHz": 0.179, "highest_NQR_line_MHz": 0.142}, "H3": {"Vzz_1e21_V_per_m2": 4.47, "asymmetry": 0.01, "isotope": "2H", "quadrupole_coupling_size_MHz": 0.309, "highest_NQR_line_MHz": 0.233}, "H4": {"Vzz_1e21_V_per_m2": 3.5, "asymmetry": 0.13, "isotope": "2H", "quadrupole_coupling_size_MHz": 0.242, "highest_NQR_line_MHz": 0.189}, "H5": {"Vzz_1e21_V_per_m2": 4.06, "asymmetry": 0.09, "isotope": "2H", "quadrupole_coupling_size_MHz": 0.281, "highest_NQR_line_MHz": 0.217}, "H6": {"Vzz_1e21_V_per_m2": 2.96, "asymmetry": 0.12, "isotope": "2H", "quadrupole_coupling_size_MHz": 0.205, "highest_NQR_line_MHz": 0.16}, "H7": {"Vzz_1e21_V_per_m2": 3.22, "asymmetry": 0.12, "isotope": "2H", "quadrupole_coupling_size_MHz": 0.223, "highest_NQR_line_MHz": 0.174}, "H8": {"Vzz_1e21_V_per_m2": 4.01, "asymmetry": 0.1, "isotope": "2H", "quadrupole_coupling_size_MHz": 0.277, "highest_NQR_line_MHz": 0.215}, "H9": {"Vzz_1e21_V_per_m2": 2.18, "asymmetry": 0.17, "isotope": "2H", "quadrupole_coupling_size_MHz": 0.151, "highest_NQR_line_MHz": 0.119}}}, "ground_state": {"method": "r²SCAN+rVV10", "program": "dft", "energy_above_hull_meV_per_atom": 3, "magnetic_order": "none"}, "notes_on_the_results": {"notes": ["Where the asymmetry is near 1, Vzz's sign and axis say little."]}, "run_times": {"this_property": ["r²SCAN+rVV10 single point with electric field gradients (60 atoms, 72 k-points): 17 s on 16 vCPUs (AMD EPYC)."]}}